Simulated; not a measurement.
{"formula": "Ni7Cu4Zn", "space_group": "P-1", "property": "magnetic moments under pressure", "method": {"name": "r²SCAN, from cells of slightly less and more volume with the shape and atoms relaxed, at 0 K", "program": "dft", "known_error": "In our tests of r²SCAN on three strongly magnetic metals, the net moment's fall with pressure was within 12% of the measured one in two of them, but three times too small in YFe₂, and in 29 crystals whose d ln m/d ln V was 1 or more, another meta-GGA found no magnetic order in half, and typically differed by a factor of two in the rest."}, "notes": ["The remaining notes are on the crystal's structure and ground state.", "r²SCAN can give a metal moments that are too large, or that the real one lacks, and can choose the wrong order."], "caution": "The crystal's structure or ground state is in some doubt; see the notes after the results.", "values": {"log_moment_slope_with_log_volume": 3.13, "hydrostatic_bulk_modulus_GPa": 188}, "structure": {"cell": {"a": 4.301, "b": 5.001, "c": 6.583, "alpha": 100.98, "beta": 108.79, "gamma": 89.92}, "sites": [["Ni", "1a", 0, 0, 0], ["Ni", "2i", 0.0036, 0.1673, 0.6686], ["Ni", "2i", 0.4952, 0.2466, 0.9977], ["Ni", "2i", 0.5013, 0.4155, 0.6677], ["Cu", "2i", 0.0009, 0.668, 0.6648], ["Cu", "2i", 0.4999, 0.0835, 0.334], ["Zn", "1c", 0, 0.5, 0]], "relaxed_in": "r²SCAN", "starting_structure": "a calculated one from the Alexandria database"}, "ground_state": {"method": "r²SCAN", "program": "dft", "energy_above_hull_meV_per_atom": 51, "magnetic_order": "ferromagnetic", "kind_of_order_is_decided_in_this_method": false}, "notes_on_the_results": {"notes": ["With 2% less and more volume (steps of 0.02 in ln V), and the shape and atoms relaxed, in the same magnetic order, the pressure changes by +3.92 and −3.58 GPa, which is a bulk modulus of 188 GPa. Each 1% of volume changes a by 0.33%, b by 0.34% and c by 0.34%, and the angles too.", "The integral of the spin density's size, which is 0.34 μB per atom, changes by −7.07% when squeezed and by +5.44% when stretched, so d ln m/d ln V is 3.13. The net moment changes by −0.226 and +0.168 μB per formula unit.", "The remaining notes are on the crystal's structure and ground state.", "The magnetic order is undecided, since the lowest states are too close to rank with confidence."]}, "run_times": {"this_property": ["r²SCAN relaxation in a fixed cell, 11 runs (12 atoms, 700 k-points, spin-polarised): from 1.8 min to 7.9 min (both of those: 3 steps) on 16 vCPUs (Intel Xeon), summing to 37 min."]}}